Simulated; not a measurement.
{"formula": "WOF3", "space_group": "P2_12_12_1", "property": "orbital make-up of the electronic states", "method": {"name": "r²SCAN+U (U = 3 eV on W), with Löwdin's projections of the states", "program": "our DFT code", "known_error": "In our tests on eleven compounds of Cr to Ni, VASP's U, which acts on other orbitals than our DFT code's, gave the d states 1 to 9 points more of the valence edge, in one made the lowest empty state another band's, and moved the d states' centre up by up to 0.4 eV and the anion's p down by up to 0.6 in the five where those were compared, while another choice of orbitals often changes a share by 10 to 60% of itself."}, "notes": ["Our DFT code projects the states on free atoms' orbitals, made orthogonal by Löwdin's method, and our own script averages over energy, so counts and shares are approximate.", "A shell's centre is the mean energy of the middle 80% of its filled states, over all its element's atoms, and its marks are the means around their 10% and 90% points. Its count includes its share of the bonds, so a formally empty shell has one too.", "What a shell has below the lowest energy that is counted, as in the 2s bands of N, O and F, is left out, so its count can be short.", "Energies are from the valence-band top, and states are counted down to −12 eV. A shell may have gaps between its marks, so its centre is a mean and needn't be a level. Weight in a distant band can pull a mark far out, and the centre too.", "The U lowers the filled states of the shell that it acts on and raises the empty ones, so these figures depend on its size.", "The shares of the highest filled and the lowest empty state are means over any states that are degenerate with them. Those within 0.3 eV can differ, since a flatter band nearby can outweigh that state.", "The rest of the states lies in shells that aren't named, such as most elements' outer s, or in no orbital, as between the atoms. Most metals' empty p shells aren't projected on, so their neighbours' counts and shares take in part of that weight.", "These states are calculated without spin–orbit coupling, which would split W 5d.", "The remaining notes are on the crystal's structure and ground state.", "The gap in r²SCAN+U may be too narrow, but a U on Mo or W can also open a gap in a crystal that is really a metal.", "The magnetic orders were compared without spin–orbit coupling, which is strong on W, and can change which is lowest.", "r²SCAN+U can choose the wrong magnetic order, or give one to a crystal that really has none.", "A U can give moments to a compound with one d electron that really has none, as it does the metal SrVO₃, and VO₂, whose ions really pair."], "caution": "The crystal's structure or ground state is in some doubt; see the notes after the results.", "values": {"filled_shells": {"W 5d": {"electrons_per_atom": 3.1, "centre_eV": -5.04, "lower_mark_eV": -7.7, "upper_mark_eV": -0.1}, "O 2p": {"electrons_per_atom": 4.8, "centre_eV": -4.5, "lower_mark_eV": -7.4, "upper_mark_eV": -2.9}, "F 2p": {"electrons_per_atom": 5.5, "centre_eV": -4.8, "lower_mark_eV": -7.0, "upper_mark_eV": -3.3}}, "shares_within_0.3_eV_of_the_valence_band_top_percent": {"W 5d": 63, "F 2p": 28, "O 2p": 7, "the rest": 2}, "shares_within_0.3_eV_of_the_conduction_band_bottom_percent": {"W 5d": 80, "F 2p": 13, "O 2p": 5, "the rest": 3}, "shares_of_the_highest_filled_state_percent": {"W 5d": 63, "F 2p": 27, "O 2p": 8, "the rest": 2}, "shares_of_the_lowest_empty_state_percent": {"W 5d": 81, "F 2p": 13, "O 2p": 3, "the rest": 3}}, "structure": {"cell": {"a": 5.103, "b": 5.555, "c": 9.226}, "sites": [["W", "4a", 0.1521, 0.1272, 0.1424], ["O", "4a", 0.0152, 0.3785, 0.2418], ["F", "4a", 0.0286, 0.8982, 0.7407], ["F", "4a", 0.1712, 0.6448, 0.4978], ["F", "4a", 0.2394, 0.1052, 0.5097]], "relaxed_in": "r²SCAN+U (U = 3 eV on W)", "starting_structure": "a calculated one from the Materials Project"}, "ground_state": {"method": "r²SCAN+U", "program": "our DFT code", "energy_above_hull_meV_per_atom": 0, "magnetic_order": "antiferromagnetic"}, "notes_on_the_results": {"notes": ["The remaining notes are on the crystal's structure and ground state.", "The electrons with a U may settle in several states, and this is the lowest that a search found in this cell."]}, "run_times": {"this_property": ["Our DFT code, r²SCAN+U single point with density of states (20 atoms, 75 k-points, 660-point k-mesh for the density of states, spin-polarised): 7.9 min on 16 vCPUs (Intel Xeon)."]}}